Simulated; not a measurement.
{"formula": "AgZnAsO4", "space_group": "I-4", "property": "effective masses", "method": {"name": "r²SCAN without spin–orbit coupling or phonons, as the bare bands' conductivity masses, averaged over each edge's carriers at 300 K", "program": "The DFT code and BoltzTraP2 26.3.1"}, "notes": ["A carrier's mass is the harmonic mean over directions.", "The distance to the next band is the least at one k-point, among the states within 0.1 eV of the edge.", "Coordinates of k are in the reciprocal axes of the conventional cell.", "The remaining notes are on the crystal's structure and ground state.", "r²SCAN puts Cu's and Ag's filled d levels too high, so such a compound's gap is typically 0.8 to 1.5 eV too narrow, and can close."], "caution": "Some of these results are doubtful; see the notes after them.", "values": {"electron_mass_mₑ": 0.36, "electron_masses_by_direction_mₑ": {"in the ab plane": 0.36, "along c": 0.38}, "electron_density_of_states_mass_mₑ": 0.36, "effective_density_of_conduction_states_at_300_K_per_cm3": 5.4e+18, "conduction_bottom_at": "Γ", "distance_to_the_next_conduction_band_eV": 4.75, "hole_mass_mₑ": 2.5, "hole_masses_by_direction_mₑ": {"in the ab plane": 1.7, "along c": 27}, "hole_density_of_states_mass_mₑ": 9.0, "effective_density_of_valence_states_at_300_K_per_cm3": 6.7e+20, "valence_top_at": "near k = (0.02, 0.57, 0)", "distance_to_the_next_valence_band_eV": 0.83}, "structure": {"cell": {"a": 5.048, "c": 8.002}, "sites": [["Ag", "2a", 0, 0, 0], ["Zn", "2c", 0, 0.5, 0.25], ["As", "2b", 0, 0, 0.5], ["O", "8g", 0.1661, 0.2216, 0.3805]], "relaxed_in": "r²SCAN", "starting_structure": "a calculated one from the Alexandria database"}, "ground_state": {"method": "r²SCAN", "program": "dft", "energy_above_hull_meV_per_atom": 19, "magnetic_order": "none"}, "notes_on_the_results": {"notes": ["The valence band comes within 0.02 eV of its top at a point near k = (0.01, 0.56, 0.24) too.", "The gap of these bands, 1.50 eV, is well under HSE06's with spin–orbit coupling, 2.74, so their edges may be other states than the real ones, or have other shapes."], "on_the_method": {"known_error": "These bands' gap is far from HSE06's, which our tests don't cover, and a light band's mass can then be off by a factor of two or more."}}, "run_times": {"this_property": ["r²SCAN single point with band energies, 7 runs (7 atoms, 5×5×5 k-mesh): from 6 s (bands at 1 k-point) to 23 s (bands at 320 k-points) on 4 vCPUs (AMD EPYC), summing to 1.7 min.", "BoltzTraP2, band interpolation and Boltzmann transport (7 atoms, 2 bands, 600 irreducible k-points): 33 s on 4 vCPUs (Intel Xeon).", "Together these used 9.0 vCPU-minutes."]}}